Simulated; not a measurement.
{"step": "BH3* + Cl* → BH2* + HCl*", "face": "Mo(110)", "about": "Part of a network of reactions for the thermal atomic layer deposition of Mo on itself. The slab was cut from the crystal at rev-vdW-DF2's lattice (a = 3.149 Å), and is 6.7 Å thick, with its lowest 50% of atoms held. In rev-vdW-DF2's tests of this slab with Cl, CO and an adatom, a finer k-mesh than the energies' moved an energy of adsorption by up to 0.03 eV (1.5%), a wider cell (where the site was the same) by 0.02 eV (0.8%), and more held layers by 0.02 eV (0.9%), where the percentages are of those energies' mean size. ", "method": "Plane-wave PAW DFT in our DFT code. rev-vdW-DF2 made the structures and vibrations, from starts that learned potentials proposed, and r²SCAN+rVV10, optB88-vdW and RPBE are single points on those structures. optB88-vdW is close kin to rev-vdW-DF2, so their agreement shows little, and RPBE has no dispersion, so it binds large fragments too weakly. A star marks what is adsorbed. Each fragment is alone in its cell on a clean face, where a film that grows is crowded and rough. Energies are electronic, with no zero-point energy unless they say so. The slab is Mo64, with its lowest 32 atoms held, in a cell of 1.12 nm² by 22.5 Å, with a dipole correction. Its k-mesh is 2×2 shifted for structures and 3×3 for energies, which are extrapolated from a Gaussian smearing of 0.2 eV. Each energy had a search for lower electronic states. rev-vdW-DF2's also tested for a magnet, and the other methods have spin only where it found one. Reactants and products are each at their lowest found, and apart, from runs that aren't among those timed here.", "search": "The learned potential PET-MAD began 36 scans and 80 guesses with the bonds half made, and refined the lowest.", "known_errors": ["Against 9 binding energies of H, O and small molecules on Ru, Rh and Ir, derived from measurements, the mean absolute error was 0.33 eV (29% of the mean size) in rev-vdW-DF2, 0.49 (43%) in r²SCAN+rVV10, 0.33 (29%) in optB88-vdW and 0.29 (25%) in RPBE. In rev-vdW-DF2, all of them were too strong. RPBE's error is mostly that of NH₃ and two alkanes, which it binds too weakly or not at all. In rev-vdW-DF2, 7 differences between them of over 0.2 eV (0.61 on average) were 25% off, and 100% had the right sign. So rev-vdW-DF2 missed our pass mark (0.2 eV and 25%, with differences under 50% off and 85% right in sign). Trends between faces are barely tested. No measured case had a halogen, a precursor or a large ligand, or was on Mo or a compound.", "A random 162 steps were searched again on PET-MAD alone, about three times as hard and from another seed. In rev-vdW-DF2 its top was over 0.1 eV lower (about 14% of a typical barrier) in 24, and that much higher in 11. Only 10 of the lower ones were converged saddles that lead to the products, and those were at most 0.5 eV lower.", "As a test of the program alone, VASP made r²SCAN+rVV10 single points on the same structures for 1099 steps of smaller fragments without spin. Its barriers differed from our DFT code's by a mean 0.004 eV (0.6% of their mean size), and by at most 0.03."], "outcome": "Its barrier is unknown, which doesn't show that the step is slow. The search with the potential found no path from these reactants to these products.", "reaction_energy_eV": {"rev-vdW-DF2": 2.29, "r²SCAN+rVV10": 2.39, "optB88-vdW": 2.3, "RPBE": 2.07, "range": "0.32 eV, 14% of their mean size (0.10 eV without RPBE)", "signs": "agree"}, "run_times": ["a search for a fragment's poses with the learned potential PET-MAD (68 atoms): 85 s on 16 vCPUs (AMD EPYC).", "a search for a step's saddles with the learned potential PET-MAD (69 atoms): 508 s on 16 vCPUs (AMD EPYC)."]}